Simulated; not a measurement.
{"formula": "AgGaO(SeO4)", "space_group": "C2/c", "property": "band gap", "method": {"name": "HSE06, without phonons or spin–orbit coupling, but for the values that name the coupling", "program": "dft", "known_error": "In our tests on 80 compounds of Cu or Ag, HSE06 missed the measured gap by 0.35 eV on average, and was usually too narrow."}, "notes": ["Coordinates of k are in the reciprocal axes of the conventional cell."], "values": {"band_gap_eV": 2.51, "gap_type": "indirect", "valence_top_at": "zone-boundary point k = (0, 1, 0)", "conduction_bottom_at": "Γ", "least_direct_gap_eV": 2.68, "least_direct_gap_at": "Γ", "band_gap_with_spin_orbit_eV": 2.47}, "structure": {"cell": {"a": 6.947, "b": 9.039, "c": 6.822, "beta": 112.84}, "sites": [["Ag", "4e", 0, 0.3259, 0.25], ["Ga", "4a", 0, 0, 0], ["Se", "4e", 0, 0.6802, 0.25], ["O", "4e", 0, 0.066, 0.25], ["O", "8f", 0.1053, 0.2142, 0.6194], ["O", "8f", 0.1775, 0.4274, 0.9231]], "relaxed_in": "r²SCAN", "starting_structure": "a calculated one from the Alexandria database"}, "ground_state": {"method": "r²SCAN", "program": "dft", "energy_above_hull_meV_per_atom": 62, "band_gap_eV": 1.22, "magnetic_order": "none"}, "notes_on_the_results": {"notes": ["The gap with spin–orbit coupling is HSE06's, less the 0.04 eV that the coupling takes from the gap in r²SCAN on this structure."]}, "run_times": {"this_property": ["HSE06 single point with band energies (16 atoms, 84 k-points, bands at 5 k-points): 34 s on 16 vCPUs (AMD EPYC).", "r²SCAN+SOC single point with band energies (16 atoms, 45 k-points, with a search for the band edges over many further k-points): 19 s on 16 vCPUs (AMD EPYC).", "Together these used 14 vCPU-minutes.", "Of these, the runs added for a study of the band edges with spin–orbit coupling (methods run: r²SCAN+SOC) used 5.1 vCPU-minutes.", "A calculation may also rest on runs that weren't added for it."]}}